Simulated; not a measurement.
{"film": "hydrogenated amorphous silicon nitride (SiN:H) with 20% H", "gas": "CH₄", "method": "Plane-wave PAW DFT in VASP 6.6.1, at Γ, in fixed periodic cells with one neutral molecule or atom of the gas. The learned potential PET-MAD-S 1.6, with D3, proposed the sites and paths, and chose the optimiser's steps. Any structure here was then relaxed on r²SCAN+rVV10's own forces, with a cutoff of 400 eV and VASP's standard PAW datasets for most non-metals. Those settings also gave the vibrations, and leave multiple bonds such as N₂'s about 1% too long. Energies are single points at those structures, with more accurate datasets and a cutoff of 600 eV, in r²SCAN+rVV10, rev-vdW-DF2, PBE0-D3(BJ) and r²SCAN. The last lacks long-range dispersion, and any of them may prefer another site or path than the first's. Spin is assumed to be absent. Energies have no zero-point or thermal term, unless they say so.", "cells": "The film is modelled by 5 periodic cells, with no surface, which were chosen from 12 for a low energy and a wide gap. Each was built from chosen groups, with no dangling bond, by Wooten, Winer and Weaire's bond switching on our own rough springs, at a chosen 2.5 g/cm³, so its chemistry is assumed, and a deposited film has more defects. The learned potential PET-MAD-S 1.6 then relaxed each, with or without a brief anneal, and kept whichever of 40 or more local disturbances lowered it, and r²SCAN+rVV10 relaxed it to zero stress. Relaxing them left one twofold N, in the fourth. This case tried 5 of them, with their atoms relaxed again in VASP.", "check_against_measurements": "This case has no verdict of its own. r²SCAN+rVV10's medians, with zero-point energy, were compared with measurements by marks that were set beforehand. Plain, melt-quenched amorphous SiO₂ passes, against silica glass. For He, Ne, H₂, O₂, Ar and N₂ the barriers to diffusion are off by 0.11 eV (14%) on average, and the permeabilities, at 200 to 1,000 °C, by a factor of 5. With Kr too, the permeabilities' activation energies are off by 0.16 eV (19%). Ar's barriers are too high, and O₂'s and N₂'s too low. SiO₂ of ordinary density that was built by bond switching is too open: its permeabilities are about 30 times too high, and their activation energies just miss their mark of 25%. A looser set of four barriers to diffusion, whose real films may differ from these cells, is off by 44%, and misses its mark of 35%. He's in amorphous ZrSiO₄ is within 1%, and water's is too low by under 10% in SiO₂ and by about a quarter in porous SiCOH, but H₂'s in hydrogenated carbon is six times too high. Against membranes that probably have pores or defects, with no mark, the activation energies of He and H₂ in SiC:H are six to eight times too high, and in the most methylated SiCOH, He's is about 20% too high and CO₂'s a third of the measured one. So a deposited film may pass a gas far more easily than these cells do.", "known_errors": "These are of the barrier to permeation in r²SCAN+rVV10, with percentages of the values' mean size. A case's cells scatter by 0.42 eV (37%) on average, as a standard deviation, so a median of five is itself rough. In cells of 22 films, nearly all of light elements, eight k-points or single points in a second code (our DFT code) each moved it by under 0.01 eV (under 1%) on average. Relaxing at the final settings moved it by 0.02 eV (1%), mostly through one cell that fell by a fifth. In the learned potential, eight copies of the cell with one molecule lowered it by 0.04 eV (3%) on average, and by up to 0.12 eV, in the 20 that converged. A harder search from another seed gave the same value, to 0.03 eV, in 24 of 28 cells, a lower one in two, a higher one in one, and no path in one. ", "film_alone": {"atoms_in_a_cell": {"Si": 44, "N": 62, "H": 26}, "density_g_per_cm3": 2.52, "median_gap_at_Γ_eV": {"r²SCAN+rVV10": 4.0, "rev-vdW-DF2": 3.49, "PBE0-D3(BJ)": 5.73, "r²SCAN": 4.16}}, "definitions": "A cell's path is the lowest that was found on which the gas can go on without end, in any one direction, through the periodic film. A window is a narrow place between two voids, and a top is a maximum of the energy along a path. The barrier to permeation is the highest top's energy minus the free gas's, and is negative where the whole path lies below that. The barrier to diffusion is that top's energy minus the cell's lowest site's, for a gas that has come to equilibrium among the sites. The gas has to stay whole, with no new covalent bond, though it may bind to a metal's ion, and H₂O, NH₃, HF and H₂ to any cation. Nothing here includes pinholes, cracks, grain boundaries, pores wider than a cell or transport after a reaction, any of which can carry far more in a real film. The potential searched the windows, dropping any hop in which the gas reacts, and it alone shows that a path joins up. DFT converged those of its tops that could be the highest, and their rivals, and then relaxed to both sides of the highest. A ring is a loop of the film's bonds at that top. The gas is followed in straight lines from the top to the minima on both sides, and may cross the smallest ring well before or after the top, which counts only if that ring is still whole. A larger ring is also named if one was found around the gas at the top. A top's lowest vibration is taken for the one along the path, and is left out. The gas's vibrations are harmonic, with the film held. One whose force constant is negative or under 0.05 eV/Å² is listed as soft, and is raised to that wherever it's used. The film's strain energy is that of its atoms as they stand, with the gas taken away, minus the relaxed film's. Two of the film's atoms count as bonded up to 0.33 Å beyond their covalent radii's sum, but not a metal to a metal, Si or Ge, nor two cations that only share an edge. A bond is listed as broken or made only if their distance also changes by more than 0.5 Å.", "cells_with_a_value": 5, "median_barrier_to_permeation_eV": {"r²SCAN+rVV10": 3.77, "rev-vdW-DF2": 3.7, "PBE0-D3(BJ)": 3.45, "r²SCAN": 4.12}, "methods_with_dispersion_agree_on_that": {"on_the_sign": true, "spread_eV": 0.32, "as_a_percent_of_r²SCAN+rVV10's": 8}, "median_barrier_to_diffusion_eV": {"r²SCAN+rVV10": 3.38, "rev-vdW-DF2": 3.17, "PBE0-D3(BJ)": 3.18, "r²SCAN": 3.4}, "r²SCAN+rVV10's_medians_with_the_gas's_zero-point_energy_eV": {"permeation": 3.96, "diffusion": 3.44}, "rough_permeability": {"about": "By transition-state theory at each cell's highest top alone: (kT/h) × (q_top/q_gas) × exp(−E/kT) × L²/(3V) ÷ RT. E is the barrier to permeation with no zero-point energy, L the path's repeat and V the cell's volume. q_top is the partition function of the gas's vibrations there, less the lowest, and q_gas the free ideal gas's in a unit volume, both from the bottoms of their wells. Every method takes r²SCAN+rVV10's vibrations. For a dilute gas, the flux through a film is this times the difference in pressure, divided by the thickness. It leaves out other paths and tops, tunnelling, the film's own motion and any change in the film on heating. It's therefore uncertain by a power of ten at best, and by many where the barrier is high, the film is cold or the cells differ.", "median_log10_of_mol_per_m_s_Pa": {"25 °C": {"r²SCAN+rVV10": -82.2, "rev-vdW-DF2": -81.1, "PBE0-D3(BJ)": -76.9, "r²SCAN": -88.2}, "200 °C": {"r²SCAN+rVV10": -57.7, "rev-vdW-DF2": -57.0, "PBE0-D3(BJ)": -54.4, "r²SCAN": -61.5}, "400 °C": {"r²SCAN+rVV10": -45.3, "rev-vdW-DF2": -44.8, "PBE0-D3(BJ)": -42.9, "r²SCAN": -47.9}}, "r²SCAN+rVV10's_in_each_cell": {"25 °C": [-73.4, -90.3, -82.2, -94.1, -46.8], "200 °C": [-52.1, -62.7, -57.7, -65.1, -35.3], "400 °C": [-41.2, -48.8, -45.3, -50.3, -29.5]}}, "by_cell": {"cell 1": {"search": "The potential tried 71 windows and relaxed 20 hops among 27 sites, in 21,493 force calls. The path repeats after 11.0 Å. DFT was run at 1 of its 6 tops, and at 1 of rival paths.", "highest_top": {"energy_above_the_free_gas_eV": {"r²SCAN+rVV10": 3.26, "rev-vdW-DF2": 3.36, "PBE0-D3(BJ)": 2.96, "r²SCAN": 3.58}, "r²SCAN+rVV10": {"it_is": "a converged saddle", "zero-point_energy_above_the_free_gas's_eV": 0.18, "gas's_wavenumbers_per_cm": [280, 360, 510, 560, 670, 1280, 1310, 1390, 1510, 1580, 3040, 3200, 3240, 3490], "gas's_bonds_Å": [1.053, 1.076, 1.079, 1.09], "nearest_contacts_Å": "H···H 1.59, H···H 1.70, H···H 1.87, H···H 1.92, H···Si 2.04, H···H 2.04", "gas's_Bader_charge": -0.04, "from_its_centre_to_the_untouched_film's_nearest_atom_Å": 1.23, "film's_largest_move_Å": "H 1.02", "film's_strain_energy_eV": 1.11, "film's_bonds_changed": "none", "gas's_atoms_from_its_centre_Å": "C 0.00 0.00 0.00; H 0.32 1.02 -0.22; H -0.31 -0.56 -0.87; H -0.80 0.07 0.68; H 0.79 -0.57 0.46", "film's_atoms_within_4_Å_of_that_centre": "H 1.08 0.62 -1.69; H -1.51 0.98 -1.47; N 1.67 -0.19 -1.77; H 1.72 0.64 1.62; H -1.17 0.92 1.98; H -0.85 -1.32 1.92; N 1.22 0.51 2.50; N -2.76 -0.74 0.26; Si -2.63 0.05 -1.30; Si 2.74 -0.85 -0.65; Si 0.20 -0.83 2.83; Si -2.54 0.49 1.65; N 2.19 -2.26 0.19; N 3.32 0.38 0.37; H -2.07 2.81 -0.99; Si 1.52 -1.09 -3.18; N -2.61 -1.06 -2.59; H 2.65 2.73 -0.56; N -3.23 1.94 1.00; H -0.42 3.68 1.27; N 1.30 -2.18 2.99"}}, "barrier_to_diffusion_eV": {"r²SCAN+rVV10": 2.97, "rev-vdW-DF2": 2.98, "PBE0-D3(BJ)": 2.76, "r²SCAN": 2.96}, "the_step_across_that_top_in_r²SCAN+rVV10": {"gas's_move_Å": 4.9, "film's_largest_move_Å": 0.7, "smallest_ring_found_that_the_gas_passes_through": "Si₈N₈", "larger_ring_found_around_the_gas_at_the_top": "Si₉N₉", "top_above_the_minima_on_its_two_sides,_at_the_relaxations'_settings_eV": [1.83, 3.01]}}, "cell 2": {"search": "The potential tried 71 windows and relaxed 28 hops among 34 sites, in 26,588 force calls. The path repeats after 15.5 Å. DFT was run at 2 of its 8 tops, and at 2 of rival paths.", "highest_top": {"energy_above_the_free_gas_eV": {"r²SCAN+rVV10": 4.27, "rev-vdW-DF2": 4.18, "PBE0-D3(BJ)": 4.07, "r²SCAN": 4.63}, "r²SCAN+rVV10": {"it_is": "a converged saddle", "zero-point_energy_above_the_free_gas's_eV": 0.18, "gas's_wavenumbers_per_cm": [340, 500, 560, 710, 800, 1160, 1290, 1360, 1510, 1550, 2800, 3070, 3310, 3430], "gas's_bonds_Å": [1.06, 1.065, 1.095, 1.109], "nearest_contacts_Å": "H···H 1.75, H···Si 1.83, H···N 1.89, H···H 2.00, H···N 2.00, H···N 2.00", "gas's_Bader_charge": -0.07, "from_its_centre_to_the_untouched_film's_nearest_atom_Å": 1.58, "film's_largest_move_Å": "H 2.87", "film's_strain_energy_eV": 1.85, "part_of_that_which_stays_once_the_film_is_relaxed_without_the_gas_eV": 0.22, "film's_bonds_changed": "none", "gas's_atoms_from_its_centre_Å": "C -0.01 0.01 0.00; H -1.00 0.04 0.48; H 0.52 -0.77 0.49; H 0.79 0.77 0.04; H -0.15 -0.15 -1.04", "film's_atoms_within_4_Å_of_that_centre": "Si -0.26 1.85 1.09; N 0.34 0.58 2.37; N -0.99 2.19 -0.58; H 1.28 -1.34 -1.76; H -1.43 0.30 -2.14; N 0.62 -2.06 -1.46; N -0.62 0.59 -2.72; Si 1.14 -2.67 0.12; N 0.29 -2.37 1.66; N 2.63 1.51 -0.18; Si 0.99 -1.04 2.69; Si -0.38 2.23 -2.26; H -1.40 2.30 1.92; H 3.07 0.97 -0.94; N 2.75 -2.00 0.15; N 0.92 3.18 0.90; H 0.39 1.07 3.27; Si 1.83 2.97 -0.60; N 1.24 2.83 -2.19; Si -0.40 -2.73 -2.66; N -2.66 -2.27 1.66; H -1.59 -0.15 3.66"}}, "barrier_to_diffusion_eV": {"r²SCAN+rVV10": 3.79, "rev-vdW-DF2": 3.54, "PBE0-D3(BJ)": 3.71, "r²SCAN": 3.82}, "the_step_across_that_top_in_r²SCAN+rVV10": {"gas's_move_Å": 2.5, "film's_largest_move_Å": 1.9, "smallest_ring_found_that_the_gas_passes_through": "Si₆N₆", "top_above_the_minima_on_its_two_sides,_at_the_relaxations'_settings_eV": [0.59, 2.96]}}, "cell 3": {"search": "The potential tried 71 windows and relaxed 23 hops among 26 sites, in 27,155 force calls. The path repeats after 11.1 Å. DFT was run at 1 of its 4 tops, and at 3 of rival paths.", "highest_top": {"energy_above_the_free_gas_eV": {"r²SCAN+rVV10": 3.77, "rev-vdW-DF2": 3.7, "PBE0-D3(BJ)": 3.45, "r²SCAN": 4.12}, "r²SCAN+rVV10": {"it_is": "a converged saddle", "zero-point_energy_above_the_free_gas's_eV": 0.19, "gas's_wavenumbers_per_cm": [300, 430, 510, 700, 750, 1260, 1290, 1410, 1530, 1580, 3080, 3210, 3240, 3340], "gas's_bonds_Å": [1.067, 1.076, 1.077, 1.082], "nearest_contacts_Å": "H···H 1.62, H···H 1.73, H···Si 2.02, H···Si 2.13, H···N 2.16, H···N 2.18", "gas's_Bader_charge": -0.06, "from_its_centre_to_the_untouched_film's_nearest_atom_Å": 1.77, "film's_largest_move_Å": "H 1.25", "film's_strain_energy_eV": 1.23, "film's_bonds_changed": "none", "gas's_atoms_from_its_centre_Å": "C 0.00 0.00 0.00; H -0.57 -0.23 0.86; H 0.72 -0.80 0.00; H 0.39 1.00 0.10; H -0.58 0.03 -0.91", "film's_atoms_within_4_Å_of_that_centre": "H -1.64 1.05 1.30; Si 2.40 0.77 0.14; N -2.05 1.43 0.46; N 2.01 -0.11 1.62; N 2.15 0.04 -1.47; H -1.26 -1.00 2.12; Si 1.12 -1.38 -2.01; N -2.58 -1.00 -0.21; N -0.30 -2.36 -1.46; H 2.26 -1.11 1.65; H -0.03 -2.95 -0.67; Si -2.96 0.60 -0.73; N 0.50 1.85 2.50; N 1.93 2.52 0.23; Si -2.61 -1.16 1.52; Si -2.05 -2.01 -1.53; N 0.31 -0.49 -3.36; N -2.28 1.31 -2.20; Si -1.27 0.31 -3.23; Si 1.57 0.65 3.12; Si 0.79 3.19 1.40; Si -2.15 3.08 0.50; N -2.28 -1.11 -2.92; H -1.62 0.58 3.49; H -0.06 2.23 3.27; H -0.62 -2.38 3.14"}}, "barrier_to_diffusion_eV": {"r²SCAN+rVV10": 3.38, "rev-vdW-DF2": 3.17, "PBE0-D3(BJ)": 3.18, "r²SCAN": 3.4}, "the_step_across_that_top_in_r²SCAN+rVV10": {"gas's_move_Å": 5.7, "film's_largest_move_Å": 0.8, "smallest_ring_found_that_the_gas_passes_through": "Si₆N₆", "top_above_the_minima_on_its_two_sides,_at_the_relaxations'_settings_eV": [2.29, 2.05]}}, "cell 4": {"search": "The potential tried 71 windows and relaxed 18 hops among 26 sites, in 25,402 force calls. The path repeats after 15.7 Å. DFT was run at 1 of its 5 tops, and at 0 of rival paths.", "highest_top": {"energy_above_the_free_gas_eV": {"r²SCAN+rVV10": 4.53, "rev-vdW-DF2": 4.58, "PBE0-D3(BJ)": 4.2, "r²SCAN": 4.85}, "r²SCAN+rVV10": {"it_is": "a converged saddle", "zero-point_energy_above_the_free_gas's_eV": 0.15, "gas's_wavenumbers_per_cm": [350, 450, 490, 580, 620, 1160, 1300, 1340, 1480, 1490, 2920, 3090, 3310, 3410], "gas's_bonds_Å": [1.059, 1.069, 1.097, 1.099], "nearest_contacts_Å": "H···N 1.86, H···H 1.88, H···Si 1.99, H···Si 2.10, H···N 2.12, H···H 2.16", "gas's_Bader_charge": -0.04, "from_its_centre_to_the_untouched_film's_nearest_atom_Å": 0.89, "film's_largest_move_Å": "H 1.50", "film's_strain_energy_eV": 2.38, "film's_bonds_changed": "none", "gas's_atoms_from_its_centre_Å": "C 0.02 -0.01 0.00; H 0.76 0.80 0.03; H 0.11 -0.89 -0.64; H -0.81 0.49 -0.43; H -0.24 -0.34 0.99", "film's_atoms_within_4_Å_of_that_centre": "H 1.61 -0.43 1.33; Si 2.04 -0.72 -0.09; N -2.63 0.71 -0.08; N -0.93 0.24 -2.59; N 2.00 -0.45 -1.90; N -0.63 1.92 1.99; Si -2.12 0.99 1.66; Si 0.79 0.62 -2.78; H 1.27 2.47 -1.25; N -1.81 -0.54 2.40; N 1.90 -2.39 0.20; Si -2.27 1.05 -1.83; N 0.91 2.26 -2.17; N 0.24 -2.60 2.32; Si 0.76 1.44 3.11; N 3.55 -0.04 0.34; H -1.28 -0.40 -3.31; Si -0.54 -1.35 3.27; N 2.44 1.42 2.47; H -1.26 3.53 -0.58; N -1.89 2.75 -1.92; Si 1.91 -2.80 1.85; N 0.33 -0.04 3.97"}}, "barrier_to_diffusion_eV": {"r²SCAN+rVV10": 4.97, "rev-vdW-DF2": 5.02, "PBE0-D3(BJ)": 4.68, "r²SCAN": 5.02}, "the_step_across_that_top_in_r²SCAN+rVV10": {"gas's_move_Å": 4.0, "film's_largest_move_Å": 1.2, "smallest_ring_found_that_the_gas_passes_through": "Si₆N₆", "top_above_the_minima_on_its_two_sides,_at_the_relaxations'_settings_eV": [0.52, 3.69]}}, "cell 5": {"search": "The potential tried 71 windows and relaxed 21 hops among 50 sites, in 23,799 force calls. The path repeats after 11.3 Å. DFT was run at 1 of its 7 tops, and at 2 of rival paths.", "highest_top": {"energy_above_the_free_gas_eV": {"r²SCAN+rVV10": 1.72, "rev-vdW-DF2": 1.92, "PBE0-D3(BJ)": 1.5, "r²SCAN": 2.01}, "r²SCAN+rVV10": {"it_is": "a converged saddle", "zero-point_energy_above_the_free_gas's_eV": 0.15, "gas's_wavenumbers_per_cm": [270, 380, 460, 480, 650, 1340, 1350, 1360, 1560, 1570, 3030, 3140, 3190, 3230], "gas's_bonds_Å": [1.081, 1.083, 1.084, 1.091], "nearest_contacts_Å": "H···H 1.74, H···H 1.81, H···H 1.85, H···H 2.00, H···N 2.38, H···Si 2.41", "gas's_Bader_charge": -0.03, "from_its_centre_to_the_untouched_film's_nearest_atom_Å": 1.72, "film's_largest_move_Å": "H 0.95", "film's_strain_energy_eV": 0.72, "film's_bonds_changed": "none", "gas's_atoms_from_its_centre_Å": "C 0.00 0.00 0.00; H -0.15 -1.00 0.38; H 0.93 0.06 -0.57; H 0.02 0.67 0.85; H -0.80 0.24 -0.69", "film's_atoms_within_4_Å_of_that_centre": "H 1.77 -1.35 -0.01; H -1.89 1.12 0.47; H -1.07 -1.62 -1.36; H 1.53 1.74 0.89; N -0.23 -1.91 -1.86; H 0.50 2.60 -0.57; N 2.19 -1.39 0.91; Si -1.65 2.43 -0.14; N -0.09 2.95 0.20; N 2.29 1.44 1.51; H 1.51 1.65 -2.46; Si 3.13 0.00 1.17; N -1.89 2.24 -1.88; H 2.72 2.16 -0.87; H -2.71 -2.22 0.92; Si -0.11 -1.16 -3.47; Si 0.33 -3.45 -1.22; N 1.02 2.46 -2.85; H -3.17 0.73 2.18; Si 2.09 -3.02 1.44; N -0.87 0.47 -3.82"}}, "barrier_to_diffusion_eV": {"r²SCAN+rVV10": 2.12, "rev-vdW-DF2": 2.33, "PBE0-D3(BJ)": 1.93, "r²SCAN": 2.13}, "the_step_across_that_top_in_r²SCAN+rVV10": {"gas's_move_Å": 5.0, "film's_largest_move_Å": 0.9, "smallest_ring_found_that_the_gas_passes_through": "Si₉N₉", "top_above_the_minima_on_its_two_sides,_at_the_relaxations'_settings_eV": [2.12, 0.48]}}}, "run_times": ["r²SCAN+rVV10 relaxation and vibrations of the free gas, in VASP (5 atoms): 632 s on 16 vCPUs (Intel Xeon).", "single points in r²SCAN+rVV10, then rev-vdW-DF2, then r²SCAN, then PBE0-D3(BJ), in VASP, 16 runs (5 to 137 atoms): 166 to 2,034 s each on 16 vCPUs (AMD EPYC, Intel Xeon).", "r²SCAN+rVV10 relaxation of the film alone, in VASP, 9 runs (132 atoms): 137 to 911 s each on 16 vCPUs (AMD EPYC, Intel Xeon).", "the search for sites and paths with the learned potential PET-MAD-S 1.6, 5 runs (137 atoms): 3,854 to 5,885 s each on 16 vCPUs (AMD EPYC).", "r²SCAN+rVV10 relaxation of the gas at a site, in VASP, 11 runs (137 atoms): 112 to 791 s each on 16 vCPUs (AMD EPYC, Intel Xeon).", "r²SCAN+rVV10 search for the saddle at a top, in VASP, 14 runs (137 atoms): 261 to 1,312 s each on 16 vCPUs (AMD EPYC, Intel Xeon).", "r²SCAN+rVV10 relaxations from both sides of the highest top, in VASP, 5 runs (137 atoms): 1,045 to 2,536 s each on 16 vCPUs (AMD EPYC, Intel Xeon).", "single points in r²SCAN+rVV10, in VASP, 10 runs (132 atoms): 200 to 290 s each on 16 vCPUs (AMD EPYC, Intel Xeon).", "r²SCAN+rVV10 vibrations of the gas in the held film, in VASP, 10 runs (137 atoms): 1,148 to 1,817 s each on 16 vCPUs (AMD EPYC, Intel Xeon)."]}